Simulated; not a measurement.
{"material": "amorphous B₀.₆Ga₀.₄O₁.₅ on monolayer MoS₂", "family": "amorphous insulators on monolayer channels", "design": {"channel": "MoS2", "host": "B", "guest": "Ga", "share": 0.4, "nitrogen": 0}, "what": "one periodic stack of amorphous B₀.₆Ga₀.₄O₁.₅ and monolayer MoS₂, with two interfaces", "formula": "Ga23Mo12B35H8O91S24", "method": "A stack is periodic, with one perfect trigonal prismatic sheet of 12 formula units between the two faces of a film of the insulator. The film was melted and quenched alone by the learned potential PET-MAD, with every mass set to 25 u, and four hydrogens on each face, which extra anions balance (two H₂O in an oxide). Restraints kept it within 21 Å, the anions apart, and each hydrogen on an anion near its face. That potential, with D3's dispersion, laid the sheet on the film and set the stack's height. Then r²SCAN+rVV10 relaxed its atoms for up to about eight steps at Γ, and r²SCAN at one other k-point lined up the sheet and the film's middle by the potentials at their atoms. The insulator's edges are medians over 6 cells of the glass alone, which PET-MAD quenched and r²SCAN relaxed. They are from PBE0 with 1/ε∞ of exact exchange, in one snapshot of PET-MAD's zero-point and 300 K vibrations. The sheet is cut from the 2H crystal, as r²SCAN+rVV10 relaxes that. Its edges are the free sheet's in HSE06, each moved as spin–orbit coupling moves r²SCAN's. The code is our DFT code, but for the crystal, the spin–orbit shifts and the glass's ε∞, which are VASP's.", "check_against_measurements": {"summary": "This method failed its check, against 20 barriers for holes by photoemission on MoS₂ and WS₂ of one or more layers. A change of insulator was 1.31 eV off (root mean square), where 0.5 was allowed and predicting no change gives 1.28. The values were 1.0 eV off, and the worst, one each of TiO₂ and ZnO, 2.5 eV. Three changes of channel on silica were 0.95 eV off, against 0.57. Six conduction edges by internal photoemission were from 0.4 eV too low to 1.4 eV too high. These figures are from before hydrogen was tethered to the anions in the melt. The channel's gap, which the barrier for electrons subtracts, is unchecked, as are the density, the permittivity and the bonds.", "properties": {}}, "caveats": ["The barriers rest on the dipoles of the film's faces, which the potential and the assumed amount of hydrogen set, and the standard errors leave that out. The potential feels no long-range field, and nothing keeps a film unpolarised. So a stack's barriers are for the film's middle, between faces whose own can differ by 2 eV. An insulator that is grown on a sheet may meet it quite differently, and its screening of the sheet's gap isn't included.", "A stack has a gap if r²SCAN gives it over 0.3 eV at its one k-point. The others are averaged in, and the mean is unsound if they are the majority.", "By our own rule, a cell is partly crystallised if its cations' strongest Bragg peak is over half a perfect crystal's. Glassy ones have 0.15 to 0.4 of it, and some lie between.", "The hybrid's gaps of these glasses can miss those of real films by about 2 eV either way. Silica's is 9.9 eV against a measured 8.9 (Afanas'ev and Stesmans, 2000).", "The quick quench leaves defects in some films, such as molecules of water, or silicon with under four anions."], "this_stack": {"electron_barrier_ev": 1.763, "hole_barrier_ev": 3.504, "r2scan_gap_at_one_k_point_ev": 2.132}, "mean_of_all_stacks": {"electron_barrier_ev": 1.578, "hole_barrier_ev": 3.681, "percent_with_a_gap": 100.0}, "partly_crystallised": false, "strongest_bragg_peak_of_the_cations": 0.144, "closest_pair_across_without_hydrogen": {"atoms": "S–O", "angstrom": 3.05}, "hydrogens_on_no_anion": 0, "oxygens_with_two_or_more_hydrogens": 0, "quench_ps": 14.7, "structure_from_learned_potential": {"lattice_angstrom": [[11.0, 0.0, 0.0], [-5.5, 9.526, 0.0], [0.0, 0.0, 27.82]], "sites_fractional": [["Mo", 0.1898, 0.6715, 0.0533], ["S", 0.8558, 0.3368, 0.9975], ["S", 0.8566, 0.3383, 0.1095], ["Mo", 0.3559, 0.0048, 0.0538], ["S", 0.0236, 0.6725, 0.9975], ["S", 0.0236, 0.6708, 0.1092], ["Mo", 0.1889, 0.1716, 0.0536], ["S", 0.8574, 0.8403, 0.9988], ["S", 0.8562, 0.8388, 0.11], ["Mo", 0.3559, 0.5052, 0.0536], ["S", 0.0224, 0.1712, 0.9979], ["S", 0.0233, 0.1726, 0.1099], ["Mo", 0.5225, 0.8382, 0.0538], ["S", 0.1894, 0.5047, 0.9976], ["S", 0.1893, 0.5052, 0.1094], ["Mo", 0.5227, 0.3379, 0.0535], ["S", 0.1896, 0.0052, 0.9979], ["S", 0.1898, 0.006, 0.1097], ["Mo", 0.6891, 0.672, 0.0538], ["S", 0.3559, 0.3384, 0.9978], ["S", 0.3558, 0.3386, 0.1093], ["Mo", 0.8564, 0.006, 0.0542], ["S", 0.5226, 0.6719, 0.9979], ["S", 0.5222, 0.6718, 0.1097], ["Mo", 0.6896, 0.1713, 0.0538], ["S", 0.3566, 0.8389, 0.9978], ["S", 0.3554, 0.8381, 0.1096], ["Mo", 0.8574, 0.5043, 0.0531], ["S", 0.5227, 0.171, 0.9979], ["S", 0.5227, 0.1718, 0.1097], ["Mo", 0.0236, 0.8385, 0.054], ["S", 0.6896, 0.5049, 0.9979], ["S", 0.6918, 0.5056, 0.1089], ["Mo", 0.0227, 0.3379, 0.0535], ["S", 0.6896, 0.0049, 0.9981], ["S", 0.6891, 0.0052, 0.1099], ["O", 0.058, 0.1536, 0.3576], ["O", 0.7839, 0.7339, 0.474], ["B", 0.7635, 0.762, 0.8629], ["O", 0.3576, 0.7598, 0.6737], ["O", 0.773, 0.1981, 0.335], ["B", 0.5825, 0.5763, 0.3596], ["O", 0.5904, 0.0394, 0.6994], ["Ga", 0.2305, 0.69, 0.5358], ["O", 0.1561, 0.3518, 0.8056], ["B", 0.5046, 0.4387, 0.6553], ["O", 0.7342, 0.4435, 0.7584], ["B", 0.2538, 0.7739, 0.7009], ["Ga", 0.0768, 0.8425, 0.2552], ["O", 0.7126, 0.2239, 0.7528], ["B", 0.7819, 0.1534, 0.2895], ["O", 0.1632, 0.9118, 0.7942], ["O", 0.1187, 0.1871, 0.2517], ["Ga", 0.4267, 0.381, 0.4689], ["Ga", 0.957, 0.3696, 0.5196], ["O", 0.3091, 0.2611, 0.4204], ["O", 0.74, 0.8925, 0.6756], ["O", 0.9496, 0.6996, 0.2166], ["O", 0.8004, 0.5966, 0.2834], ["O", 0.4362, 0.3774, 0.6131], ["B", 0.06, 0.118, 0.7034], ["O", 0.6366, 0.1441, 0.4709], ["B", 0.7517, 0.3382, 0.7799], ["O", 0.506, 0.8543, 0.6108], ["B", 0.072, 0.3561, 0.4311], ["B", 0.4859, 0.4025, 0.5673], ["O", 0.9035, 0.8629, 0.8619], ["O", 0.1333, 0.7446, 0.2935], ["O", 0.1669, 0.8009, 0.4988], ["Ga", 0.9986, 0.9245, 0.8078], ["O", 0.8138, 0.3579, 0.8235], ["O", 0.4432, 0.5339, 0.3602], ["Ga", 0.1214, 0.7244, 0.7899], ["Ga", 0.315, 0.0912, 0.414], ["B", 0.9488, 0.5828, 0.5658], ["B", 0.5045, 0.8522, 0.7845], ["O", 0.4972, 0.1707, 0.3847], ["Ga", 0.7802, 0.6489, 0.6246], ["O", 0.6276, 0.5065, 0.5598], ["Ga", 0.3748, 0.5813, 0.3058], ["O", 0.3238, 0.5544, 0.8478], ["O", 0.2315, 0.9915, 0.2319], ["O", 0.2695, 0.33, 0.8752], ["O", 0.8056, 0.3736, 0.3916], ["B", 0.4509, 0.3585, 0.7444], ["O", 0.284, 0.6733, 0.3248], ["O", 0.107, 0.688, 0.3967], ["B", 0.2227, 0.3193, 0.2594], ["O", 0.4081, 0.7838, 0.8191], ["O", 0.5534, 0.755, 0.5231], ["O", 0.043, 0.5378, 0.5548], ["O", 0.3283, 0.382, 0.2257], ["O", 0.2304, 0.8785, 0.6879], ["Ga", 0.9885, 0.0806, 0.296], ["O", 0.536, 0.7795, 0.7489], ["O", 0.446, 0.3601, 0.6953], ["B", 0.6236, 0.0855, 0.7448], ["O", 0.307, 0.5881, 0.5153], ["B", 0.8091, 0.5828, 0.7644], ["O", 0.1996, 0.6892, 0.7385], ["O", 0.1646, 0.4275, 0.3929], ["Ga", 0.7476, 0.8204, 0.524], ["O", 0.5696, 0.497, 0.2068], ["O", 0.9756, 0.0778, 0.6644], ["O", 0.2227, 0.3984, 0.2993], ["Ga", 0.2476, 0.319, 0.3623], ["B", 0.8495, 0.3347, 0.3521], ["B", 0.8366, 0.0077, 0.6512], ["O", 0.6222, 0.1209, 0.5564], ["O", 0.8013, 0.0516, 0.6109], ["O", 0.1571, 0.0704, 0.7037], ["O", 0.3316, 0.04, 0.4742], ["B", 0.6683, 0.1961, 0.5163], ["O", 0.3943, 0.8793, 0.5134], ["O", 0.6694, 0.7427, 0.8288], ["B", 0.8032, 0.4351, 0.861], ["O", 0.2535, 0.7513, 0.5979], ["Ga", 0.5605, 0.9319, 0.5475], ["O", 0.9452, 0.2269, 0.5535], ["O", 0.7611, 0.9952, 0.5301], ["O", 0.2122, 0.9358, 0.378], ["Ga", 0.0965, 0.9085, 0.6643], ["O", 0.3239, 0.2366, 0.3207], ["Ga", 0.5659, 0.8712, 0.6825], ["B", 0.4409, 0.6325, 0.5019], ["O", 0.6123, 0.4695, 0.3415], ["O", 0.4016, 0.325, 0.5309], ["Ga", 0.254, 0.0818, 0.7625], ["O", 0.9151, 0.515, 0.89], ["O", 0.1286, 0.1213, 0.8018], ["O", 0.0061, 0.212, 0.4341], ["O", 0.3836, 0.8824, 0.2779], ["O", 0.4747, 0.5637, 0.4687], ["O", 0.908, 0.7728, 0.6795], ["O", 0.4675, 0.4668, 0.7727], ["O", 0.7521, 0.2149, 0.25], ["O", 0.7479, 0.6605, 0.7433], ["B", 0.1102, 0.8113, 0.3956], ["O", 0.0433, 0.4297, 0.4626], ["Ga", 0.4891, 0.2602, 0.3321], ["Ga", 0.7164, 0.4835, 0.5084], ["O", 0.086, 0.9289, 0.601], ["O", 0.8192, 0.0572, 0.2813], ["B", 0.2498, 0.4113, 0.8431], ["B", 0.1151, 0.2301, 0.7822], ["B", 0.3042, 0.9189, 0.4943], ["B", 0.8418, 0.099, 0.5649], ["Ga", 0.1159, 0.5576, 0.3615], ["B", 0.297, 0.658, 0.8342], ["O", 0.6207, 0.5689, 0.6575], ["O", 0.8624, 0.9838, 0.4031], ["B", 0.2667, 0.7746, 0.2976], ["B", 0.8553, 0.7893, 0.7227], ["O", 0.9008, 0.5852, 0.6092], ["O", 0.6768, 0.4263, 0.8679], ["O", 0.9964, 0.813, 0.4206], ["O", 0.7188, 0.6779, 0.9037], ["B", 0.979, 0.8943, 0.5713], ["Ga", 0.5839, 0.6506, 0.7753], ["O", 0.1676, 0.6441, 0.8383], ["B", 0.9727, 0.1128, 0.399], ["O", 0.8328, 0.8046, 0.5832], ["B", 0.6987, 0.4825, 0.3039], ["O", 0.493, 0.6135, 0.2573], ["O", 0.7703, 0.3443, 0.5201], ["O", 0.9138, 0.9057, 0.7493], ["Ga", 0.6498, 0.2676, 0.4263], ["O", 0.0674, 0.215, 0.7356], ["O", 0.6548, 0.3447, 0.2875], ["B", 0.4603, 0.4988, 0.2298], ["O", 0.6093, 0.4015, 0.4548], ["Ga", 0.82, 0.8068, 0.4126], ["B", 0.3668, 0.7883, 0.6236], ["B", 0.8589, 0.5841, 0.2391], ["O", 0.6922, 0.7009, 0.3683], ["O", 0.5672, 0.9944, 0.7836], ["O", 0.8206, 0.4484, 0.2246], ["B", 0.7462, 0.3327, 0.252], ["O", 0.9671, 0.9005, 0.2917], ["Ga", 0.9921, 0.7896, 0.4876], ["O", 0.9942, 0.9318, 0.5238], ["O", 0.966, 0.429, 0.3275], ["O", 0.8996, 0.6217, 0.524], ["O", 0.42, 0.233, 0.766], ["O", 0.932, 0.6607, 0.7866], ["H", 0.5368, 0.4154, 0.1865], ["H", 0.8704, 0.8257, 0.2939], ["H", 0.3588, 0.9412, 0.2586], ["H", 0.223, 0.0751, 0.2321], ["H", 0.3438, 0.3854, 0.8975], ["H", 0.0051, 0.5371, 0.8761], ["H", 0.7988, 0.7054, 0.9243], ["H", 0.6815, 0.5014, 0.8877]]}, "structure_after_r2scan": {"lattice_angstrom": [[11.0, 0.0, 0.0], [-5.5, 9.526, 0.0], [0.0, 0.0, 27.82]], "sites_fractional": [["Mo", 0.2481, 0.6917, 0.0574], ["S", 0.9149, 0.3577, 0.0013], ["S", 0.9149, 0.3584, 0.1138], ["Mo", 0.4144, 0.0252, 0.0573], ["S", 0.0817, 0.6915, 0.001], ["S", 0.0819, 0.6915, 0.1134], ["Mo", 0.2469, 0.1905, 0.057], ["S", 0.9142, 0.8582, 0.0017], ["S", 0.915, 0.8584, 0.1138], ["Mo", 0.4142, 0.525, 0.0578], ["S", 0.08, 0.1909, 0.0014], ["S", 0.0814, 0.1911, 0.1137], ["Mo", 0.5809, 0.8588, 0.0581], ["S", 0.2477, 0.5245, 0.0014], ["S", 0.2475, 0.5251, 0.1139], ["Mo", 0.5816, 0.3581, 0.0569], ["S", 0.2476, 0.0242, 0.0009], ["S", 0.2476, 0.0248, 0.1132], ["Mo", 0.7473, 0.6916, 0.0579], ["S", 0.4145, 0.3589, 0.001], ["S", 0.4138, 0.3563, 0.1126], ["Mo", 0.9141, 0.0249, 0.0577], ["S", 0.58, 0.6923, 0.0023], ["S", 0.5807, 0.6918, 0.1142], ["Mo", 0.7481, 0.1918, 0.0577], ["S", 0.415, 0.8584, 0.0014], ["S", 0.4136, 0.8588, 0.1139], ["Mo", 0.9154, 0.5249, 0.0572], ["S", 0.5818, 0.1913, 0.0011], ["S", 0.5811, 0.192, 0.1136], ["Mo", 0.0814, 0.8578, 0.0574], ["S", 0.7483, 0.5254, 0.0014], ["S", 0.7486, 0.5246, 0.1131], ["Mo", 0.0811, 0.3579, 0.0577], ["S", 0.7472, 0.0245, 0.0017], ["S", 0.7482, 0.0257, 0.1141], ["O", 0.0501, 0.1548, 0.3553], ["O", 0.7718, 0.7351, 0.4723], ["B", 0.7516, 0.7516, 0.8625], ["O", 0.3532, 0.7669, 0.671], ["O", 0.7665, 0.1994, 0.3339], ["B", 0.5725, 0.576, 0.3582], ["O", 0.5908, 0.0417, 0.7053], ["Ga", 0.222, 0.6958, 0.5335], ["O", 0.1217, 0.3305, 0.8094], ["B", 0.4934, 0.4306, 0.6536], ["O", 0.7018, 0.4164, 0.7632], ["B", 0.2467, 0.7717, 0.6996], ["Ga", 0.0711, 0.843, 0.2533], ["O", 0.6486, 0.1808, 0.7752], ["B", 0.7748, 0.1531, 0.2884], ["O", 0.1438, 0.8976, 0.792], ["O", 0.115, 0.1895, 0.2491], ["Ga", 0.4159, 0.3827, 0.4666], ["Ga", 0.9475, 0.375, 0.516], ["O", 0.2979, 0.2628, 0.4184], ["O", 0.7284, 0.8912, 0.6701], ["O", 0.9458, 0.698, 0.2154], ["O", 0.7977, 0.5969, 0.283], ["O", 0.4275, 0.3678, 0.6111], ["B", 0.0482, 0.1119, 0.7032], ["O", 0.6295, 0.1481, 0.4673], ["B", 0.7136, 0.3152, 0.7901], ["O", 0.5001, 0.8707, 0.6085], ["B", 0.06, 0.3581, 0.4277], ["B", 0.4761, 0.3996, 0.5652], ["O", 0.8934, 0.8458, 0.8617], ["O", 0.1275, 0.7467, 0.2926], ["O", 0.1589, 0.8071, 0.4966], ["Ga", 0.9823, 0.9124, 0.8071], ["O", 0.7969, 0.3541, 0.83], ["O", 0.4325, 0.5319, 0.3591], ["Ga", 0.1089, 0.7125, 0.7873], ["Ga", 0.3047, 0.094, 0.4108], ["B", 0.9381, 0.5841, 0.5626], ["B", 0.4617, 0.8078, 0.779], ["O", 0.4871, 0.1729, 0.3821], ["Ga", 0.7657, 0.6448, 0.6226], ["O", 0.6168, 0.5074, 0.5575], ["Ga", 0.368, 0.582, 0.3041], ["O", 0.2643, 0.5154, 0.8631], ["O", 0.2278, 0.9931, 0.2322], ["O", 0.1972, 0.2826, 0.8838], ["O", 0.7939, 0.3786, 0.3881], ["B", 0.4341, 0.3497, 0.7432], ["O", 0.276, 0.673, 0.3231], ["O", 0.0942, 0.6889, 0.3945], ["B", 0.2215, 0.3202, 0.2575], ["O", 0.3939, 0.707, 0.813], ["O", 0.5403, 0.7552, 0.5218], ["O", 0.0345, 0.5416, 0.5519], ["O", 0.3324, 0.3818, 0.2257], ["O", 0.2102, 0.8667, 0.6864], ["Ga", 0.9844, 0.0823, 0.2932], ["O", 0.5292, 0.7704, 0.7437], ["O", 0.4366, 0.3521, 0.6938], ["B", 0.5738, 0.0563, 0.7522], ["O", 0.2942, 0.5921, 0.5111], ["B", 0.7889, 0.557, 0.7632], ["O", 0.2054, 0.6906, 0.7385], ["O", 0.1549, 0.4291, 0.3901], ["Ga", 0.7339, 0.8198, 0.5225], ["O", 0.5758, 0.4994, 0.2095], ["O", 0.9652, 0.0741, 0.664], ["O", 0.2174, 0.3998, 0.2968], ["Ga", 0.2388, 0.3209, 0.3603], ["B", 0.8407, 0.337, 0.35], ["B", 0.8284, 0.0093, 0.6485], ["O", 0.6169, 0.1275, 0.5529], ["O", 0.8033, 0.0658, 0.609], ["O", 0.1416, 0.0603, 0.7039], ["O", 0.3235, 0.0449, 0.471], ["B", 0.6612, 0.2013, 0.5124], ["O", 0.3868, 0.8847, 0.5104], ["O", 0.664, 0.733, 0.826], ["B", 0.7896, 0.437, 0.8661], ["O", 0.2463, 0.7558, 0.5956], ["Ga", 0.5514, 0.9372, 0.545], ["O", 0.9356, 0.23, 0.5476], ["O", 0.7496, 0.9949, 0.529], ["O", 0.201, 0.9373, 0.3757], ["Ga", 0.0784, 0.9004, 0.6639], ["O", 0.3129, 0.2347, 0.3195], ["Ga", 0.5595, 0.8747, 0.6822], ["B", 0.4291, 0.6346, 0.4995], ["O", 0.604, 0.4712, 0.3394], ["O", 0.3909, 0.3252, 0.5284], ["Ga", 0.2372, 0.0701, 0.7628], ["O", 0.9017, 0.5189, 0.8947], ["O", 0.1116, 0.1082, 0.8017], ["O", 0.9915, 0.2138, 0.4306], ["O", 0.3776, 0.8762, 0.274], ["O", 0.464, 0.5651, 0.4669], ["O", 0.8902, 0.7595, 0.6779], ["O", 0.4458, 0.4575, 0.7706], ["O", 0.7411, 0.2118, 0.2493], ["O", 0.7317, 0.6379, 0.7418], ["B", 0.0993, 0.813, 0.3935], ["O", 0.0312, 0.4334, 0.4585], ["Ga", 0.4806, 0.2632, 0.3294], ["Ga", 0.706, 0.49, 0.505], ["O", 0.0683, 0.9214, 0.6006], ["O", 0.8139, 0.0582, 0.2805], ["B", 0.1954, 0.3765, 0.8525], ["B", 0.0945, 0.2162, 0.7835], ["B", 0.2963, 0.9242, 0.4915], ["B", 0.8346, 0.1039, 0.5621], ["Ga", 0.107, 0.5607, 0.3592], ["B", 0.2694, 0.625, 0.8373], ["O", 0.6062, 0.5632, 0.6556], ["O", 0.8529, 0.9842, 0.4001], ["B", 0.2599, 0.7733, 0.2951], ["B", 0.8389, 0.7684, 0.7227], ["O", 0.8877, 0.5835, 0.6057], ["O", 0.6636, 0.4307, 0.8713], ["O", 0.9869, 0.8165, 0.4193], ["O", 0.6982, 0.6765, 0.9047], ["B", 0.9633, 0.8908, 0.5706], ["Ga", 0.5702, 0.6389, 0.774], ["O", 0.1595, 0.6473, 0.8383], ["B", 0.962, 0.1141, 0.3959], ["O", 0.8164, 0.8014, 0.5817], ["B", 0.6926, 0.4838, 0.3025], ["O", 0.4924, 0.614, 0.2579], ["O", 0.7613, 0.3501, 0.5157], ["O", 0.8944, 0.8853, 0.7488], ["Ga", 0.6397, 0.2716, 0.4234], ["O", 0.0537, 0.2064, 0.7361], ["O", 0.6468, 0.3455, 0.286], ["B", 0.4633, 0.4999, 0.2306], ["O", 0.5984, 0.4052, 0.4515], ["Ga", 0.8107, 0.8077, 0.4106], ["B", 0.361, 0.7978, 0.6212], ["B", 0.8552, 0.5833, 0.2383], ["O", 0.6802, 0.7012, 0.3672], ["O", 0.4781, 0.9388, 0.7803], ["O", 0.8166, 0.4473, 0.2244], ["B", 0.7384, 0.3315, 0.2509], ["O", 0.959, 0.9008, 0.2885], ["Ga", 0.9836, 0.7946, 0.4861], ["O", 0.9801, 0.9316, 0.5234], ["O", 0.9582, 0.4301, 0.3255], ["O", 0.8906, 0.6245, 0.5208], ["O", 0.4002, 0.224, 0.7654], ["O", 0.9197, 0.6331, 0.7795], ["H", 0.5453, 0.4213, 0.1876], ["H", 0.8612, 0.8278, 0.2876], ["H", 0.3566, 0.937, 0.2544], ["H", 0.2163, 0.0739, 0.2273], ["H", 0.2527, 0.3281, 0.9119], ["H", 0.9891, 0.5289, 0.8832], ["H", 0.7711, 0.7078, 0.9288], ["H", 0.6662, 0.5044, 0.8916]]}, "definitions": "The barrier for holes is the channel's valence edge less the insulator's, and that for electrons is the insulator's conduction edge less the channel's. By our own rule, the glass's valence edge passes over one filled level for every 20 anions, which in oxides usually puts it 0.2 to 0.7 eV under the highest, and with nitrogen can put it further. Its conduction edge passes over up to as many empty levels that are spread over fewer than ten atoms.", "run_times": ["r²SCAN and HSE06 on the channel in our DFT code, 2 runs (3 to 12 atoms): 8 to 30 s each on 16 vCPUs (AMD EPYC, Intel Xeon).", "melt, quench and vibrations of the glass with PET-MAD, 6 runs (125 atoms): 2,158 to 3,386 s each on 4 vCPUs (AMD EPYC).", "r²SCAN relaxation of the glass in our DFT code, 6 runs (125 atoms): 205 to 811 s each on 16 vCPUs (AMD EPYC, Intel Xeon).", "levels of the glass in our DFT code, once with HSE06 and twice with dielectric-dependent PBE0, 6 runs (125 atoms): 286 to 542 s each on 16 vCPUs (AMD EPYC).", "melt and quench of the film with PET-MAD, 16 runs (157 atoms): 2,192 to 3,874 s each on 4 vCPUs (AMD EPYC).", "relaxation of the sheet on the film with PET-MAD and D3, 16 runs (193 atoms): 557 to 1,065 s each on 4 vCPUs (AMD EPYC).", "r²SCAN+rVV10 relaxation of the stack in our DFT code, 16 runs (193 atoms): 68 to 177 s each on 16 vCPUs (AMD EPYC, Intel Xeon)."]}